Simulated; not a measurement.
{"material": "Pmmn Ag₃Sn(100) on Cmcm SrSn(010)", "family": "joints between two conductors", "design": {"substrate": "SrSn", "film": "Ag3Sn", "fit": 1}, "method": "One abrupt interface between two stoichiometric slabs in vacuum, at 0 K, with the film strained to the substrate. Indices are on the axes of each space group's standard setting. Each crystal was relaxed beforehand in r²SCAN+rVV10 in VASP. The learned potential PET-MAD ranked its faces and endings, and with D3 chose the arrangement, and but for magnetic metals and some other magnets set the film's thinning and inner displacements and each slab's far face, which DFT holds as they are. r²SCAN+rVV10 in our DFT code (PAW, 480 eV, dipole correction) relaxed up to 6 Å on each side of the interface, and the same atoms of each slab alone, for up to three pairs of endings. The values are those of the pair with the highest work of separation less the cost of its two cuts, which is the potential's less what the bare slabs gain in DFT.", "check_against_measurements": {"summary": "The works were compared with published values for 30 pairs. The 6 pairs of solid elements, whose values rest on estimated surface energies, were 0.27 J/m² off (root mean square), but the 24 of a metal on a carbide, nitride or boride, mostly measured as liquid drops and then raised by 28% (the median by which the solid metals' calculated surface energies exceed their liquids' measured surface tensions), were 1.3 J/m² too high on average, and their differences hardly beat predicting none (1.15 against 1.26 J/m²). The work functions of 41 faces, nearly all of elements, were 0.31 eV off, and 0.11 eV too low on average. Works between other compounds, and the distance, are unchecked. About a fifth of the library was added after this comparison: most of its magnets, ordered alloys and semimetals, every crystal of over 24 atoms, and those with Pr, Nd or a noble gas.", "properties": {"work of separation": {"bar": "missed, with an error in a change of 1.18 J/m², against a bar of 0.45 and 1.44 for predicting no change", "least_change_taken_as_resolved": "1.45 J/m²"}, "contact potential": {"bar": "missed, with an error in a change of 0.41 eV, against a bar of 0.30 and 0.82 for predicting no change", "least_change_taken_as_resolved": "0.45 eV"}}}, "warnings": ["Nothing tests how far the two crystals would react in time, or whether this interface could be grown. Other faces, endings or oxygen contents can give very different values."], "substrate": {"formula": "SrSn", "space_group": "Cmcm", "lattice_lengths_A": [5.071, 12.067, 4.5], "face": "(010)", "cells_in_the_ending": 1, "outer_planes_before_relaxing": "Sr, Sn at 0.7 Å, Sn at 2.6 Å", "on_the_relaxed_bare_face": "each element's outermost atom lies at a depth of 0.0 Å for Sr and 0.5 Å for Sn", "bare_work_function_eV": 2.11}, "film": {"formula": "Ag3Sn", "space_group": "Pmmn", "lattice_lengths_A": [4.764, 6.022, 5.165], "face": "(100)", "cells_in_the_ending": 1, "outer_planes_before_relaxing": "Ag₃Sn, Ag₃Sn at 2.4 Å", "on_the_relaxed_bare_face": "each element's outermost atom lies at a depth of 0.0 Å for Sn and 0.1 Å for Ag", "note": "The lattice lengths are the unstrained crystal's, and the bare levels the strained film's.", "bare_work_function_eV": 4.54}, "fit": "3 cells of Ag₃Sn(100) on 4 of SrSn(010), with [001] along [100], in 91.3 Å² and 92 atoms; the film is strained by −0.4% and −1.8% in the plane and +1.5% along its normal", "values": {"work_of_separation_J_per_m2": 1.1, "shortest_distance_across_A": 3.03, "contact_potential_eV": 2.44}, "standard_errors": {}, "definitions": {"work_of_separation_J_per_m2": "The energy to part the interface into two relaxed slabs, with the film still strained.", "shortest_distance_across_A": "The shortest distance between an atom of the substrate and one of the film.", "contact_potential_eV": "The film's work function less the substrate's, on the bare faces that join."}, "search": ["the learned potential PET-MAD, with D3's dispersion, relaxed 32 placings, and has a work of separation of 1.15 J/m² for this one", "SrSn ends, before relaxing and in one cell of its face, in Sr, Sn at 0.7 Å, Sn at 2.6 Å", "Ag₃Sn ends, before relaxing and in one cell of its face, in Ag₃Sn, Ag₃Sn at 2.4 Å"], "other_endings": [], "bonding": "shortest distance across 3.03 Å (Ag–Sr, the film's atom first); contacts within 1.17 times their covalent radii and 0.7 Å of both atoms' shortest: Ag–Sr 13.1 per nm² at 3.03–3.72 Å, Ag–Sn 2.2 per nm² at 3.08–3.11 Å, Sn–Sn 2.2 per nm² at 3.18–3.20 Å, Sn–Sr 2.2 per nm² at 3.65 Å", "structure": {"cell_A": [[0.0, 5.071, 0.0], [-17.998, 0.0, 0.0], [0.0, 0.0, 35.84]], "symbols": "Sr Sn Sn Sr Sr Sn Sn Sr Sr Sn Sn Sr Sr Sn Sn Sr Sr Sn Sn Sr Sr Sn Sn Sr Sr Sn Sn Sr Sr Sn Sn Sr Ag Ag Ag Sn Ag Ag Ag Sn Ag Ag Ag Sn Ag Ag Ag Sn Ag Ag Ag Sn Ag Ag Ag Sn Ag Ag Ag Sn Ag Ag Ag Sn Ag Ag Ag Sn Ag Ag Ag Sn Ag Ag Ag Sn Ag Ag Ag Sn Ag Ag Ag Sn Ag Ag Ag Sn Ag Ag Ag Sn", "substrate_atoms": 32, "positions_from_the_learned_potential_A": [[-12.37, 2.54, 6.95], [-10.12, 0.0, 7.46], [-12.37, 0.0, 9.42], [-10.12, 2.54, 10.12], [-12.39, 0.01, 12.9], [-10.15, 2.54, 13.49], [-12.33, 2.53, 15.48], [-10.12, 5.07, 16.16], [-7.87, 2.54, 6.95], [-5.62, 0.0, 7.46], [-7.87, 0.0, 9.42], [-5.63, 2.54, 10.12], [-7.88, 0.01, 12.86], [-5.63, 2.55, 13.5], [-7.9, 2.52, 15.34], [-5.62, 5.05, 16.22], [-3.37, 2.54, 6.95], [-1.13, 0.0, 7.46], [-3.37, 0.0, 9.42], [-1.13, 2.54, 10.12], [-3.36, 0.0, 12.86], [-1.1, 2.54, 13.48], [-3.35, 2.52, 15.33], [-1.12, 5.07, 16.16], [-16.87, 2.54, 6.95], [-14.62, 0.0, 7.46], [-16.87, 0.0, 9.42], [-14.62, 2.54, 10.12], [-16.86, 0.01, 12.9], [-14.63, 2.54, 13.6], [-16.92, 2.53, 15.48], [-14.63, 5.07, 16.21], [-11.64, 2.52, 28.64], [-10.12, 5.03, 28.63], [-13.16, 5.03, 28.63], [-14.64, 2.52, 28.89], [-14.64, 0.79, 26.25], [-10.1, 3.3, 26.26], [-13.18, 3.3, 26.26], [-11.64, 0.74, 26.24], [-11.64, 2.5, 23.82], [-10.15, 5.0, 23.82], [-13.14, 5.0, 23.82], [-14.64, 2.49, 23.82], [-14.64, 0.77, 21.37], [-10.13, 3.25, 21.36], [-13.16, 3.29, 21.32], [-11.65, 0.77, 21.43], [-11.58, 2.58, 18.46], [-10.1, 0.01, 19.21], [-13.02, 0.01, 19.02], [-14.64, 2.56, 18.81], [-5.64, 2.52, 28.64], [-4.12, 5.03, 28.63], [-7.16, 5.03, 28.63], [-8.64, 2.52, 28.89], [-8.64, 0.79, 26.25], [-4.1, 3.3, 26.26], [-7.18, 3.3, 26.26], [-5.64, 0.74, 26.24], [-5.64, 2.5, 23.82], [-4.15, 5.0, 23.82], [-7.14, 5.0, 23.82], [-8.64, 2.49, 23.82], [-8.63, 0.76, 21.49], [-4.1, 3.28, 21.37], [-7.18, 3.29, 21.36], [-5.65, 0.74, 21.41], [-5.64, 2.56, 18.93], [-4.08, 0.01, 19.08], [-7.2, 0.01, 19.06], [-8.54, 2.56, 18.43], [-17.64, 2.52, 28.64], [-16.12, 5.03, 28.63], [-1.16, 5.03, 28.63], [-2.64, 2.52, 28.89], [-2.64, 0.79, 26.25], [-16.1, 3.3, 26.26], [-1.18, 3.3, 26.26], [-17.64, 0.74, 26.24], [-17.64, 2.5, 23.82], [-16.15, 5.0, 23.82], [-1.14, 5.0, 23.82], [-2.64, 2.49, 23.82], [-2.66, 0.76, 21.5], [-16.13, 3.29, 21.31], [-1.15, 3.25, 21.36], [-17.63, 0.77, 21.43], [-17.71, 2.57, 18.49], [-16.26, 0.01, 19.01], [-1.19, 0.02, 19.21], [-2.74, 2.56, 18.43]], "relaxed_positions_A": [[-12.37, 2.54, 6.95], [-10.12, 0.0, 7.46], [-12.37, 0.0, 9.42], [-10.12, 2.54, 10.12], [-12.39, 0.01, 12.89], [-10.14, 2.54, 13.47], [-12.33, 2.55, 15.44], [-10.13, 5.09, 16.17], [-7.87, 2.54, 6.95], [-5.62, 0.0, 7.46], [-7.87, 0.0, 9.42], [-5.63, 2.54, 10.12], [-7.88, 0.0, 12.86], [-5.63, 2.53, 13.51], [-7.92, 2.56, 15.35], [-5.63, 5.08, 16.23], [-3.37, 2.54, 6.95], [-1.13, 0.0, 7.46], [-3.37, 0.0, 9.42], [-1.13, 2.54, 10.12], [-3.37, 0.0, 12.86], [-1.1, 2.54, 13.47], [-3.34, 2.56, 15.34], [-1.12, 5.09, 16.17], [-16.87, 2.54, 6.95], [-14.62, 0.0, 7.46], [-16.87, 0.0, 9.42], [-14.62, 2.54, 10.12], [-16.86, 0.01, 12.89], [-14.63, 2.54, 13.57], [-16.92, 2.55, 15.44], [-14.62, 5.08, 16.26], [-11.64, 2.52, 28.69], [-10.12, 5.03, 28.67], [-13.16, 5.03, 28.67], [-14.64, 2.52, 28.93], [-14.64, 0.79, 26.29], [-10.1, 3.3, 26.3], [-13.18, 3.3, 26.3], [-11.64, 0.74, 26.28], [-11.64, 2.5, 23.86], [-10.15, 5.01, 23.86], [-13.14, 5.0, 23.86], [-14.64, 2.5, 23.86], [-14.64, 0.76, 21.39], [-10.13, 3.26, 21.38], [-13.14, 3.29, 21.35], [-11.63, 0.78, 21.47], [-11.6, 2.57, 18.43], [-10.09, 0.01, 19.2], [-13.01, 0.01, 19.05], [-14.64, 2.54, 18.89], [-5.64, 2.52, 28.69], [-4.12, 5.03, 28.67], [-7.16, 5.03, 28.67], [-8.64, 2.52, 28.93], [-8.64, 0.79, 26.29], [-4.1, 3.3, 26.3], [-7.18, 3.3, 26.3], [-5.64, 0.74, 26.28], [-5.64, 2.5, 23.86], [-4.15, 5.01, 23.86], [-7.14, 5.0, 23.86], [-8.64, 2.5, 23.86], [-8.62, 0.74, 21.51], [-4.11, 3.28, 21.38], [-7.18, 3.28, 21.38], [-5.64, 0.75, 21.43], [-5.64, 2.55, 18.93], [-4.1, -0.01, 19.09], [-7.19, -0.01, 19.08], [-8.57, 2.54, 18.48], [-17.64, 2.52, 28.69], [-16.12, 5.03, 28.67], [-1.16, 5.03, 28.67], [-2.64, 2.52, 28.93], [-2.64, 0.79, 26.29], [-16.1, 3.3, 26.3], [-1.19, 3.3, 26.3], [-17.64, 0.74, 26.28], [-17.64, 2.5, 23.86], [-16.15, 5.01, 23.86], [-1.14, 5.0, 23.86], [-2.64, 2.5, 23.86], [-2.66, 0.74, 21.51], [-16.14, 3.29, 21.34], [-1.15, 3.26, 21.38], [-17.65, 0.77, 21.47], [-17.69, 2.57, 18.46], [-16.27, 0.01, 19.05], [-1.19, 0.01, 19.2], [-2.71, 2.54, 18.46]], "largest_force_eV_per_A": 0.052}, "run_times": ["structure search with the learned potential PET-MAD and D3 (92 atoms): 83 s on 16 vCPUs (Intel Xeon).", "r²SCAN+rVV10 relaxation of a slab in our DFT code, 2 runs (60 to 92 atoms): 231 to 320 s each on 16 vCPUs (Intel Xeon).", "r²SCAN+rVV10 single point of a slab in our DFT code, 2 runs (60 to 92 atoms): 52 to 487 s each on 16 vCPUs (Intel Xeon).", "r²SCAN+rVV10 relaxation of a slab in our DFT code (32 atoms): 55 s on 16 vCPUs (AMD EPYC).", "r²SCAN+rVV10 single point of a slab in our DFT code (32 atoms): 56 s on 16 vCPUs (AMD EPYC)."]}